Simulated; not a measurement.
{"formula": "PbZrO3", "space_group": "I4/mcm", "property": "spin–orbit splittings at the band edges", "method": {"name": "r²SCAN with spin–orbit coupling", "program": "dft", "known_error": "In our tests on 11 semiconductors with no atom heavier than tellurium, r²SCAN's split-off energies were typically 5% under the measured ones (in Carrier and Wei, arXiv:cond-mat/0403409), while its gaps are usually too narrow, and its spin splittings have had only one test against measurement (Sakano et al., arXiv:1205.3005)."}, "notes": ["The bands, and so the gap, were made self-consistent with spin–orbit coupling, with no atom moved.", "The crystal has an inversion, which with time reversal keeps every level twofold, so no band's spins are split.", "Coordinates of k are in the reciprocal axes of the conventional cell.", "The remaining notes are on the crystal's structure and ground state.", "The gap in r²SCAN is typically 20 to 30% too narrow, by our tests.", "With spin–orbit coupling a gap in r²SCAN is usually too narrow, so it needn't be nearer the real one than the gap without."], "caution": "The crystal's structure or ground state is in some doubt; see the notes after the results.", "structure": {"cell": {"a": 5.807, "c": 8.388}, "sites": [["Pb", "4b", 0, 0.5, 0.25], ["Zr", "4c", 0, 0, 0], ["O", "4a", 0, 0, 0.25], ["O", "8h", 0.1956, 0.6956, 0]], "relaxed_in": "r²SCAN", "starting_structure": "a calculated one from the Open Quantum Materials Database"}, "values": {"r²SCAN_gap_without_the_coupling_eV": 2.56, "r²SCAN_gap_with_the_coupling_eV": 2.22, "valence_top_at": "zone-boundary point k = (0, 0, 1)", "conduction_bottom_at": "zone-boundary point k = (0.5, 0.5, 0)", "valence_spin_splitting_meV": 0, "valence_spin_splitting_coefficient_α_eV_Å": 0, "conduction_spin_splitting_meV": 0, "conduction_spin_splitting_coefficient_α_eV_Å": 0}, "ground_state": {"method": "r²SCAN", "program": "dft", "energy_above_hull_meV_per_atom": 56, "magnetic_order": "none"}, "notes_on_the_results": {"notes": ["Without the coupling, neither edge is a threefold level that lies clear of the other bands, so no split-off energy is given.", "The remaining notes are on the crystal's structure and ground state.", "Another structure of this formula, a measured one (COD 2003071) in space group Pbam, lies 22 meV per atom below the crystal."]}, "run_times": {"this_property": ["r²SCAN+SOC single point with band energies (10 atoms, 75 k-points, with a search for the band edges over many further k-points): 9 s on 16 vCPUs (AMD EPYC)."]}}